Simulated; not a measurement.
{"guest": "O", "face": "C54-TiSi₂(111)", "about": "O on the face and between the atoms under it. That bears on whether it gathers at the face of a growing film of TiSi2, or is buried in it. The face was cut from the crystal with a = 4.81, b = 8.27, c = 8.54 Å, with Si outermost.", "coverage": "One goes under the face while the others stay on their sites.", "method": "Plane-wave PAW DFT in VASP 6.6.1, with its usual datasets at 450 eV. rev-vdW-DF2 made the structures, from the proposals of the learned potential PET-MAD. RPBE, BEEF-vdW and r²SCAN+rVV10 are single points on those, with all lengths scaled to each one's own lattice. The face is an ideal one, in a small cell with no other defect, and energies are electronic unless they say otherwise. The slab is Ti18Si36, 10.6 Å thick with its lowest 15 atoms held, in a cell of 0.68 nm² by 24.4 Å. Its k-mesh is 3×2 shifted for structures and 5×4 shifted for energies, which are extrapolated from a Gaussian smearing of 0.2 eV, and have a dipole correction. The slab's runs have no spin, and each state was tested for a magnet from one start in rev-vdW-DF2. As the clean slab relaxed, an atom moved by 1.07 Å from the ideal cut. Against rev-vdW-DF2's, lengths are +0.7% in RPBE, -0.1% in BEEF-vdW, -0.4% in r²SCAN+rVV10. A depth is measured from the surface that a ball of radius 4 Å traces as it rolls over the film's nuclei. An atom is on the face where that is negative, shallow down to 2.15 Å, and deep from there to 4.3 Å.", "search": "PET-MAD relaxed 64 layers on the lone atom's sites, and DFT 4 of them. The layer is the lowest whose atoms all stay apart and on the face. It was then lowered by 1 move of a single atom to a better site on the face. The atom that goes under is PET-MAD's most weakly bound, among those whose removal moves no other by over 0.9 Å, if there are any. PET-MAD relaxed 480 starts of that atom, on the face and under it, and found 115 minima that leave the other atoms on their sites. DFT relaxed the lowest few of each zone. A zone's state is the lowest that ended there. Any structure in which whole planes of the film had slid was set aside, even if lower, since these values are for the unfaulted film. PET-MAD then tried 96 bands between near minima, and 48 pushes of the atom. A top is the highest saddle that DFT converged on the lowest route that was found between two states, and was followed down on both sides. A route may begin at any site on the face whose depth is less than −0.8 Å, since moves along the face are taken to be easier. A lower state or route may exist, and a hop this near the face needn't have the bulk's barrier. Last, as a test, each buried state with a film atom over 0.6 Å off its clean site was shaken at random, by about 0.08 Å an atom, and relaxed again. One such shake can miss an unstable state.", "known_errors": ["Our check against measurements, mostly quoted ones, had only lone atoms in pure metals, with no halogen and only two on a lattice site. It added the interstitials' zero-point energies. For the deepest H's energy against the enthalpy of solution in the bulk, in 14 cases (H), rev-vdW-DF2 was off by a mean 0.11 eV (24% of their mean size), and by 21% in the changes between them, which met our mark. The first figure is 42% in RPBE, 52% in BEEF-vdW and 23% in r²SCAN+rVV10. For the face's state against the deepest, beside the enthalpy of segregation, in 15 cases (C, S, Si and H), rev-vdW-DF2 was off by a mean 0.29 eV (23% of their mean size), and by 56% in the changes between them, which missed our mark. The first figure is 25% in RPBE, 25% in BEEF-vdW and 30% in r²SCAN+rVV10. Those on a lattice site were off by 0.70 eV (50%) and 0.75 eV (79%), against measurements that we had marked beforehand as weak.", "For the barriers against measured ones, most of which are of diffusion in the bulk and were set beside the inner hop's, in 15 cases (C, H, N and O), rev-vdW-DF2 was off by a mean 0.24 eV (18% of their mean size), and by 34% in the changes between them, which missed our mark. The first figure is 17% in RPBE, 19% in BEEF-vdW and 19% in r²SCAN+rVV10.", "In random samples, the differences between a case's states and tops moved by a mean 0.01 eV (1% of their mean size) and at most 0.10 eV, in 174 cases, with two more k-points each way in rev-vdW-DF2. Lone atoms' formation energies then moved by a mean 0.01 eV (1% of their mean size) and at most 0.14 eV, in 171 cases. The Bader charges' grid wasn't tested.", "Our DFT code, a second code with its own datasets, differed on the energies between states and tops by a mean 0.02 eV (1% of their mean size) and at most 0.14 eV, in 122 cases, and in r²SCAN+rVV10 by a mean 0.02 eV (1% of their mean size) and at most 0.15 eV, in 122 cases. It didn't repeat the formation energies.", "On lattice sites, a larger slab moved those differences in rev-vdW-DF2 by a mean 0.11 eV (13% of their mean size) and at most 0.53 eV, in 18 cases, and the formation energies by a mean 0.09 eV (5% of their mean size) and at most 0.59 eV, in 20 cases.", "Between the atoms, a larger slab moved those differences in rev-vdW-DF2 by a mean 0.08 eV (4% of their mean size) and at most 0.37 eV, in 9 cases, and the formation energies by a mean 0.05 eV (4% of their mean size) and at most 0.20 eV, in 9 cases.", "With three times the starts, on the same potential, 1 of 119 states and 1 of 15 tops were new or over 0.05 eV lower."], "states": {"on the face": {"mean_formation_energy_eV": {"from": "H2O less H2, in the gas", "rev-vdW-DF2": -1.31, "RPBE": -0.88, "BEEF-vdW": -1.18, "r²SCAN+rVV10": -1.37, "range": "0.49 eV, 41% of their mean size", "signs": "agree"}, "in_rev-vdW-DF2": {"depth_Å": -1.23, "height_over_the_clean_face's_outermost_atoms_Å": 0.75, "nearest_neighbours_Å": {"Si": [1.6], "Ti": [1.98]}, "nearest_other_guest_Å": 2.64, "bader_charge_e": -1.35, "largest_move_of_a_film_atom_Å": 1.12, "strain_energy_of_the_film_without_its_guests_on_the_structures_mesh_eV": 3.6, "wavenumbers_cm-1": "205 393 759"}}, "shallow": {"energy_over_that_on_the_face_eV": {"rev-vdW-DF2": 0.57, "RPBE": 0.82, "BEEF-vdW": 0.78, "r²SCAN+rVV10": 0.66, "range": "0.25 eV, 35% of their mean size", "signs": "agree"}, "in_rev-vdW-DF2": {"depth_Å": 1.43, "height_over_the_clean_face's_outermost_atoms_Å": -1.81, "nearest_neighbours_Å": {"Si": [1.8, 1.97], "Ti": [2.05, 2.24]}, "nearest_other_guest_Å": 2.63, "bader_charge_e": -1.54, "largest_move_of_a_film_atom_Å": 1.23, "strain_energy_of_the_film_without_its_guests_on_the_structures_mesh_eV": 4.58, "wavenumbers_cm-1": "342 350 509"}}, "deep": {"energy_over_that_on_the_face_eV": {"rev-vdW-DF2": 2.19, "RPBE": 2.39, "BEEF-vdW": 2.45, "r²SCAN+rVV10": 2.34, "range": "0.26 eV, 11% of their mean size", "signs": "agree"}, "in_rev-vdW-DF2": {"depth_Å": 3.04, "height_over_the_clean_face's_outermost_atoms_Å": -3.75, "nearest_neighbours_Å": {"Si": [1.74, 1.86], "Ti": [1.98]}, "nearest_other_guest_Å": 3.88, "bader_charge_e": -1.62, "largest_move_of_a_film_atom_Å": 1.05, "strain_energy_of_the_film_without_its_guests_on_the_structures_mesh_eV": 4.68, "wavenumbers_cm-1": "269 403 599", "it_and_its_neighbours_Å": "O 0.00 0.00 -3.75; Si -0.72 1.20 -2.71; Si 1.72 -0.40 -4.32; Ti -0.92 -1.43 -4.76; O -0.83 2.58 0.91; O 0.10 -0.48 0.10; O 1.89 3.57 -0.39; O 1.73 1.38 0.73; O 1.27 -4.12 0.56; O -3.66 2.67 1.40"}}}, "barriers": {"rates": "By transition-state theory for one atom, at kT/h over the highest in free energy of the top and the two states, with no tunnelling or count of equivalent paths. Only that atom vibrates, harmonically and as in rev-vdW-DF2, with modes under 50 cm⁻¹ raised to that. At a top it has the two modes across its own motion.", "°C": [200, 300, 400], "from the face to the shallow state": {"route": "PET-MAD's route has 11 saddles, of which DFT tried the highest 4.", "inward": {"rev-vdW-DF2_zero_point_change_to_the_top_eV": -0.01, "rev-vdW-DF2_prefactor_at_300_°C_per_s": "4.5e+12"}, "outward": {"rev-vdW-DF2_zero_point_change_to_the_top_eV": 0.0, "rev-vdW-DF2_prefactor_at_300_°C_per_s": "5.1e+12"}}, "from the shallow state to the deep state": {"route": "PET-MAD's route has 4 saddles, of which DFT tried the highest 2. DFT tried the tops of 3 routes.", "inward": {"barrier_eV": {"rev-vdW-DF2": 1.92, "RPBE": 1.97, "BEEF-vdW": 2.01, "r²SCAN+rVV10": 2.1, "range": "0.18 eV, 9% of their mean size"}, "rev-vdW-DF2_zero_point_change_to_the_top_eV": -0.01, "rev-vdW-DF2_prefactor_at_300_°C_per_s": "5.7e+12", "log10_rate_constant_per_s": {"rev-vdW-DF2": [-7.6, -4.0, -1.5], "RPBE": [-8.1, -4.5, -1.9], "BEEF-vdW": [-8.6, -4.8, -2.2], "r²SCAN+rVV10": [-9.6, -5.7, -2.9], "range": [2.0, 1.7, 1.4]}}, "outward": {"barrier_eV": {"rev-vdW-DF2": 0.3, "RPBE": 0.4, "BEEF-vdW": 0.34, "r²SCAN+rVV10": 0.42, "range": "0.12 eV, 33% of their mean size"}, "rev-vdW-DF2_zero_point_change_to_the_top_eV": -0.01, "rev-vdW-DF2_prefactor_at_300_°C_per_s": "5.7e+12", "log10_rate_constant_per_s": {"rev-vdW-DF2": [9.7, 10.2, 10.6], "RPBE": [8.6, 9.4, 9.9], "BEEF-vdW": [9.3, 9.9, 10.3], "r²SCAN+rVV10": [8.4, 9.1, 9.7], "range": [1.3, 1.1, 0.9]}}, "top_in_rev-vdW-DF2": {"depth_Å": 2.62, "height_over_the_clean_face's_outermost_atoms_Å": -2.99, "nearest_neighbours_Å": {"Si": [1.69], "Ti": [1.95, 2.11]}, "nearest_other_guest_Å": 2.79, "bader_charge_e": -1.5, "largest_move_of_a_film_atom_Å": 1.61, "strain_energy_of_the_film_without_its_guests_on_the_structures_mesh_eV": 5.11, "wavenumbers_cm-1": "399 652", "it_and_its_neighbours_Å": "O 0.00 0.00 -2.99; Si -0.88 1.43 -3.14; Ti 0.86 -1.09 -1.62; Ti -0.84 -0.97 -4.66; O -0.77 2.75 0.98; O -0.03 0.32 -0.22; O 1.85 3.77 -0.34; O 1.81 1.58 0.73; O 1.37 -3.96 0.57; O -3.63 2.88 1.36"}, "minima_on_its_two_sides_in_rev-vdW-DF2": {"outer": {"is": "shallow", "depth_Å": 1.86, "eV_against_the_top_on_the_structures_mesh": -0.18}, "inner": {"is": "deep", "depth_Å": 2.84, "eV_against_the_top_on_the_structures_mesh": -0.12}}}}, "doubts": ["Some of these results are doubtful; see the notes after them."], "notes_on_the_results": {"doubts": ["The state on the face isn't the lowest that was found. A structure with one of the layer's guests under the face lies 0.25 eV lower, in rev-vdW-DF2 on the structures' mesh, and such structures weren't sought for themselves.", "The shallow state isn't the lowest that was found. A structure with a further guest on another site lies 0.98 eV lower, in rev-vdW-DF2 on the structures' mesh, and such structures weren't sought for themselves."]}, "run_times": ["rev-vdW-DF2 single points on a crystal at several volumes in VASP (6 atoms): 784 s on 16 vCPUs (AMD EPYC).", "RPBE single points on a crystal at several volumes in VASP (6 atoms): 281 s on 16 vCPUs (AMD EPYC).", "BEEF-vdW single points on a crystal at several volumes in VASP (6 atoms): 917 s on 16 vCPUs (AMD EPYC).", "r²SCAN+rVV10 single points on a crystal at several volumes in VASP (6 atoms): 1,004 s on 16 vCPUs (AMD EPYC).", "a search with the learned potential PET-MAD, 15 runs (54 to 61 atoms): 16 to 4,541 s each on 16 vCPUs (AMD EPYC, Intel Xeon).", "rev-vdW-DF2 relaxation of a slab in VASP, with the learned potential PET-MAD choosing the steps, 30 runs (54 to 61 atoms): 292 to 1,847 s each on 16 vCPUs (AMD EPYC, Intel Xeon).", "rev-vdW-DF2 single point on a slab in VASP, with Bader's charges by critic2, 12 runs (54 to 61 atoms): 454 to 1,487 s each on 16 vCPUs (AMD EPYC, Intel Xeon).", "RPBE, BEEF-vdW and r²SCAN+rVV10 single points on a slab in VASP, 9 runs (54 to 61 atoms): 1,650 to 5,427 s each on 16 vCPUs (AMD EPYC, Intel Xeon).", "rev-vdW-DF2 test for spin in VASP (54 atoms): 1,102 s on 16 vCPUs (AMD EPYC).", "rev-vdW-DF2 test for spin, force constants of a guest, and single point without it in VASP, 9 runs (61 atoms): 1,361 to 7,656 s each on 16 vCPUs (AMD EPYC, Intel Xeon).", "rev-vdW-DF2 search for a saddle in VASP, with the learned potential PET-MAD choosing the steps, 18 runs (61 atoms): 689 to 4,325 s each on 16 vCPUs (AMD EPYC, Intel Xeon).", "rev-vdW-DF2 relaxations from a saddle's two sides in VASP, with the learned potential PET-MAD choosing the steps, 7 runs (61 atoms): 669 to 2,243 s each on 16 vCPUs (AMD EPYC, Intel Xeon).", "RPBE, BEEF-vdW and r²SCAN+rVV10 single points on a slab in VASP (61 atoms): 2,534 s on 32 vCPUs (AMD EPYC).", "rev-vdW-DF2 band between two minima in VASP, with the learned potential PET-MAD choosing the steps, 3 runs (61 atoms): 4,994 to 6,838 s each on 32 vCPUs (AMD EPYC, Intel Xeon).", "rev-vdW-DF2 relaxation of a molecule, and its single points in four functionals, in VASP, 2 runs (2 to 3 atoms): 132 to 209 s each on 16 vCPUs (AMD EPYC)."]}